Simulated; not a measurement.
{"material": "amorphous Zr₆₁Al₃₉ oxide", "nominal_atomic_percent": {"Al": 13.9, "O": 64.35, "Zr": 21.75}, "how_its_cells_were_made": "The learned potential PET-MAD-S 1.6 cooled 6 melts of about 101 atoms (starting temperature 3600 to 4100 K) at 78 to 91 K/ps, with its pressure corrected to DFT's, to 45% of their starting temperature, and then to 300 K in a few ps. VASP, in r²SCAN+rVV10 without spin, then relaxed each glass's atoms and volume at 0 K. Springs kept the hot anions from pairing. So fast a quench leaves more disorder than a real glass has, and the composition may really crystallise or unmix.", "cell": "Number 5 of 6. One cell's values scatter about the glass's.", "atoms_in_the_cell": {"Al": 14, "O": 65, "Zr": 22}, "structure": {"method": "A learned potential's quench, last relaxed in r²SCAN+rVV10 by our DFT code.", "cubic_cell_side_angstrom": 10.571, "positions_angstrom": {"Al": [[1.26, 5.87, 6.91], [3.48, 3.48, 7.37], [6.58, 7.13, 7.89], [1.45, 7.55, 8.88], [9.27, 2.12, 9.14], [10.21, 3.17, 2.77], [7.14, 4.25, 9.88], [4.32, 3.14, 3.1], [3.55, 0.53, 3.05], [8.99, 5.72, 1.28], [7.11, 0.87, 7.11], [0.31, 5.83, 3.68], [4.87, 8.29, 3.63], [7.02, 3.19, 2.01]], "O": [[6.18, 0.99, 5.49], [9.07, 0.23, 3.86], [4.95, 10.04, 3.49], [8.78, 8.3, 4.81], [5.35, 9.68, 0.03], [3.21, 5.33, 0.5], [8.39, 4.51, 5.27], [9.89, 1.55, 0.11], [10.55, 7.17, 7.81], [2.63, 10.38, 4.61], [2.81, 1.88, 7.22], [2.36, 7.33, 7.21], [6.24, 8.2, 4.88], [3.77, 7.48, 4.8], [0.23, 4.06, 4.17], [5.35, 6.72, 0.17], [3.89, 4.22, 8.88], [5.47, 0.43, 7.87], [7.04, 5.69, 8.91], [3.58, 7.82, 2.26], [0.7, 7.91, 10.47], [0.94, 6.56, 5.2], [10.4, 9.87, 1.29], [3.78, 1.91, 4.29], [7.91, 10.01, 6.54], [6.04, 7.19, 2.66], [7.9, 10.0, 0.1], [0.51, 1.52, 5.5], [0.43, 9.58, 6.04], [1.78, 5.79, 8.99], [9.86, 5.81, 10.19], [5.2, 3.95, 1.55], [3.01, 9.89, 7.03], [0.49, 1.63, 2.56], [7.61, 4.59, 1.01], [9.15, 6.09, 3.1], [8.12, 2.27, 6.4], [4.92, 3.33, 6.34], [6.97, 1.61, 1.2], [6.09, 2.93, 3.51], [4.16, 1.2, 9.97], [5.09, 6.1, 7.26], [1.17, 6.3, 2.15], [2.38, 10.33, 1.86], [2.99, 8.12, 9.65], [1.0, 8.69, 3.61], [8.57, 2.6, 2.76], [1.86, 0.16, 9.42], [8.17, 7.97, 8.67], [10.27, 4.31, 1.48], [7.84, 1.17, 8.71], [8.63, 3.75, 9.06], [7.93, 6.76, 6.66], [3.55, 2.03, 1.9], [10.49, 2.1, 7.9], [8.38, 7.41, 0.81], [7.36, 9.63, 2.47], [2.6, 4.71, 6.47], [10.18, 9.78, 8.42], [3.77, 4.79, 3.57], [10.45, 4.73, 7.13], [6.06, 5.33, 4.83], [5.99, 2.98, 9.8], [1.81, 3.06, 0.06], [5.26, 8.17, 8.45]], "Zr": [[9.24, 8.58, 6.8], [4.49, 5.95, 1.91], [9.93, 3.17, 5.98], [9.08, 5.72, 8.36], [6.61, 8.37, 0.97], [2.1, 8.44, 5.48], [1.06, 0.49, 7.49], [6.31, 0.88, 10.01], [8.73, 0.57, 1.8], [4.2, 5.63, 5.52], [7.72, 6.55, 4.58], [1.33, 1.1, 0.59], [9.46, 8.83, 10.11], [4.1, 0.87, 5.97], [3.98, 9.82, 8.99], [6.7, 3.35, 5.34], [1.19, 5.04, 0.3], [7.22, 9.9, 4.49], [4.08, 6.4, 9.11], [4.02, 3.1, 0.03], [0.5, 0.13, 4.03], [1.64, 8.36, 1.74]]}}, "density": {"method": "The volume that VASP's r²SCAN+rVV10 gave after the learned potential's quench.", "known_error": "It was 4% from the measured density (root mean square) in 45 oxide glasses and dense films.", "g_per_cm3": 4.81}, "thermal_conductivity": {"method": "Calculated by the harmonic theory of Allen and Feldman, in r²SCAN+rVV10 without spin, by our plane-wave PAW DFT code. That relaxed the cell's atoms again at its volume, to 0.003 eV/Å, and found its force constants by perturbation theory, at 500 eV and Γ. They were interpolated to 4×4×4 wavevectors, with the long-ranged forces of the Born charges. A mode's diffusivity sums its couplings to the others by the heat flux, and we gave that sum's delta function a Gaussian's standard deviation of 1.3 meV, which is four spacings of the lower half of the modes. The modes have Bose–Einstein statistics, and the structure is frozen at every temperature. Anharmonicity, the long free paths of sound waves, any electrons' heat and a film's interfaces are left out.", "known_error": "It usually reads low, and it failed its check on films. For about 55 bulk oxide glasses at room temperature, it gave a median 0.8 of the measured value, and 0.65 to 1.1 for eight in ten. About a quarter of those were measured as diffusivities, which we multiplied by our own heat capacities. For 19 oxide and nitride films the median was 0.8 too, but that range was 0.5 to 1.6, and it predicted the changes between one laboratory's films no better than assuming none. In–Zn and In–Ga–Zn oxides read 0.45 to 0.75, and no oxide of Hf or Zr could be checked. Other temperatures are nearly unchecked, and the cold values can be much lower still, as Si₃N₄'s was at 100 K.", "at_300_k_w_per_m_k": 1.1, "along_x_y_and_z_at_300_k_w_per_m_k": [1.09, 1.18, 1.04], "by_temperature_w_per_m_k": {"100 K": 0.476, "150 K": 0.712, "200 K": 0.888, "250 K": 1.01, "300 K": 1.1, "400 K": 1.22, "500 K": 1.28, "600 K": 1.32}}, "dielectric_response": {"method": "Perturbation theory in r²SCAN+rVV10 by our DFT code, on a shifted 2×2×2 mesh, with the ions' part from the harmonic modes at Γ. One soft mode can dominate that part in a cell.", "known_error": "These weren't themselves checked against measurements. In 356 oxide cells both constants were a median 2% above those of a method in VASP, whose static constant erred by about 25% against measured oxides. That one was 1.6 to 1.8 times too high for five of nine films with much La or Zr, and only 0.4 to 0.6 of the four highest measured constants, those of Nb₂O₅, SrTa₂O₆, LaLuO₃ and a bismuth borate.", "electronic_dielectric_constant": 4.12, "static_dielectric_constant": 18.6, "mean_born_charges_e": {"Al": 3.0, "O": -2.35, "Zr": 5.02}}, "run_times": ["r²SCAN+rVV10 relaxation, perturbation theory with a field and Allen–Feldman sums in our DFT code (101 atoms): 423 s on 16 vCPUs (AMD EPYC)."]}